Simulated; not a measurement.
{"formula": "Li2ScReN4", "space_group": "I2_12_12_1", "property": "spin–orbit splittings at the band edges", "method": {"name": "r²SCAN with spin–orbit coupling", "program": "dft", "known_error": "In our tests on 11 semiconductors with no atom heavier than tellurium, r²SCAN's split-off energies were typically 5% under the measured ones (in Carrier and Wei, arXiv:cond-mat/0403409), while its gaps are usually too narrow, and its spin splittings have had only one test against measurement (Sakano et al., arXiv:1205.3005)."}, "notes": ["The bands, and so the gap, were made self-consistent with spin–orbit coupling, with no atom moved.", "Coordinates of k are in the reciprocal axes of the conventional cell.", "The remaining notes are on the crystal's structure and ground state.", "The gap in r²SCAN is typically 20 to 30% too narrow, by our tests."], "values": {"r²SCAN_gap_without_the_coupling_eV": 2.48, "r²SCAN_gap_with_the_coupling_eV": 2.43, "valence_top_at": "Γ", "conduction_bottom_at": "near k = (0, 0.67, 0)", "valence_spin_splitting_meV": 0, "valence_spin_splitting_coefficient_α_eV_Å": "under 0.05", "conduction_spin_splitting_meV": 79}, "structure": {"cell": {"a": 6.732, "b": 7.651, "c": 8.055}, "sites": [["Li", "4b", 0.25, 0.0698, 0], ["Li", "4c", 0, 0.25, 0.3212], ["Sc", "4c", 0, 0.25, 0.6903], ["Re", "4b", 0.25, 0.4191, 0], ["N", "8d", 0.024, 0.4513, 0.5166], ["N", "8d", 0.2396, 0.2719, 0.1744]], "relaxed_in": "r²SCAN", "starting_structure": "a calculated one from the Alexandria database"}, "ground_state": {"method": "r²SCAN", "program": "dft", "energy_above_hull_meV_per_atom": 112, "magnetic_order": "none"}, "notes_on_the_results": {"notes": ["Without the coupling, neither edge is a threefold level that lies clear of the other bands, so no split-off energy is given.", "Spins at the valence edge: the band's two branches lie within 1 meV of each other. Near Γ they have no splitting that is linear in k, or one with a coefficient under 0.05 eV Å. The fit gives about 0.041, which is too small to be resolved here.", "Spins at the conduction edge: the band's two branches lie 79 meV apart, with their spins along [0 1 0]. The edge is a valley away from the k-points at which time reversal makes them meet, so it has no linear coefficient. Of such points the band comes nearest to the edge at the zone-boundary point k = (0, 0, 1), 146 meV higher, near which its branches part by 2αk, with α of 0.39 eV Å along [0 1 0], 0.21 along [1 0 0], and 0.08 at right angles to both."]}, "run_times": {"this_property": ["r²SCAN+SOC single point with band energies (16 atoms, 45 k-points, with a search for the band edges over many further k-points): 61 s on 16 vCPUs (Intel Xeon)."]}}